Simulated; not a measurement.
{"formula": "SrU(BO3)2", "space_group": "R-3", "property": "relaxed structure and formation energy", "method": {"name": "r²SCAN+U (U = 1 eV on uranium)", "program": "dft", "known_error": "On oxides and halides of Ce and uranium in our tests, it missed measured formation enthalpies by 0.04 eV per atom on average."}, "notes": ["A learned potential took the relaxation's first steps, and DFT finished it. No distortion of lower symmetry was looked for, except any that an order of spins or orbitals brings, so the crystal may be unstable against one.", "The values with spin–orbit coupling rest on a further run, with no atom moved and the spins started along c. All the others leave it out.", "The hull is built from a list of measured and predicted phases of these elements, in the same method. Most of those were relaxed by a learned potential and then loosely by DFT, which in a few left the potential's cell as it was.", "The energies of the metals with a U, and of O₂, F₂ and Cl₂, each have a shift that is fitted to measured formation enthalpies.", "Our list of phases has no other structure of this formula, so none was compared.", "The moments on uranium are the spins alone, without the orbital moment, which opposes the spin and is usually as large or larger. The real moments on uranium, and their order, may be quite different, or they may vanish.", "Uranium has no stable isotope, so this crystal is radioactive.", "The formation energy isn't corrected for spin–orbit coupling.", "In our tests on UO₂, CeO₂ and CeF₃, the gap in r²SCAN+U was about 1 to 3 eV too narrow (against the measured gaps in Chen and Kaltsoyannis, J. Phys. Chem. C 126, 11426, 2022; Lukens et al., Chemical Science, 2023; and Itoh et al., Journal of Luminescence, 2009).", "With spin–orbit coupling a gap in r²SCAN+U is usually too narrow, so it needn't be nearer the real one than the gap without.", "r²SCAN+U can choose the wrong magnetic order, or give one to a crystal that really has none."], "caution": "Some of these results are doubtful; see the notes after them.", "values": {"formation_energy_eV_per_atom": -3.172, "energy_above_hull_meV_per_atom": 42, "band_gap_eV": 2.04, "gap_is_direct": false, "least_direct_gap_eV": 2.07, "density_g_per_cm3": 5.47, "volume_Å3_per_atom": 13.47, "magnetic_order": "ferromagnetic", "kind_of_order_is_decided_in_this_method": false, "net_moment_μB_per_formula_unit": 2.0, "band_gap_with_spin_orbit_eV": 1.73, "dimensions_of_bonding": 3, "is_polar": false, "nearest_neighbours_Å": {"B–O": 1.38, "U–O": 2.27, "Sr–O": 2.55}, "neighbours": {"Sr": "6 O at 2.55 Å [SrO₆ octahedron, angles 86 to 94°]", "U": "6 O at 2.27 Å [UO₆ octahedron, angles 87 to 93°]", "B": "3 O at 1.38 Å", "O": "1 B at 1.38 Å, 1 U at 2.27 Å and 1 Sr at 2.55 Å"}, "lowest_mixture_of_other_formulas": [{"formula": "SrB2O4", "space_group": "P2_1/c", "share_of_atoms": 0.7, "formation_energy_eV_per_atom": -3.008, "structure_is_by_analogy": true}, {"formula": "UO2", "space_group": "Cmce", "share_of_atoms": 0.3, "formation_energy_eV_per_atom": -3.696, "structure_is_from": "our own calculations"}], "energy_above_that_mixture_meV_per_atom": 42}, "structure": {"cell": {"a": 5.129, "c": 17.734}, "sites": [["Sr", "3a", 0, 0, 0], ["U", "3b", 0, 0, 0.5], ["B", "6c", 0, 0, 0.2449], ["O", "18f", 0.0304, 0.2825, 0.245]], "relaxed_in": "r²SCAN+U (U = 1 eV on uranium)", "before_relaxation": {"source": "a calculated one from the Alexandria database", "space_group": "R-3", "cell": {"a": 5.173, "c": 17.758}, "sites": [["Sr", "3a", 0, 0, 0], ["U", "3b", 0, 0, 0.5], ["B", "6c", 0, 0, 0.244], ["O", "18f", 0.0338, 0.2837, 0.2444]]}}, "notes_on_the_results": {"notes": ["The lowest orders that were compared lie within 1 meV per magnetic atom of each other, so in this method the crystal would order only below about 10 K, if at all, unless other pairs of spins couple more strongly.", "Through its 6 O, Sr shares corners with 6 U and 6 B. Through its 6 O, U shares corners with 6 Sr and 6 B. Through its 3 O, B shares corners with 3 Sr and 3 U.", "The formation energy is relative to fcc Sr (ferromagnetic in r²SCAN, unlike the real metal; the moments lower that metal by about 8 meV per Sr atom), uranium's fitted energy, α-rhombohedral B and O₂'s fitted energy.", "The SrB₂O₄ in the mixture lies 7 meV per atom below a measured form, which is in space group Pbcn (COD 2004652).", "The magnetic order is undecided, since the lowest states are too close to rank with confidence.", "Occupations of the f shells' natural orbitals, out of 1 for each spin, with U = 1 eV on uranium: U, majority 1.00, 0.99, 0.13 × 2, 0.07, 0.04 × 2 and minority 0.09 × 2, 0.08, 0.03 × 2, 0.02, 0.00. These 5f orbitals are found without spin–orbit coupling, which would mix them, so the real states are combinations of them.", "The electrons with a U may settle in several states, and this is the lowest that a search found in this cell.", "The band gap is indirect, from Γ to the zone-boundary point k = (0.5, 0, 0.5). Both edges of the gap belong to the majority spin. The least direct gap within one spin lies at the zone-boundary point k = (0.5, 0, 0.5). Here k is in the reciprocal axes of the conventional cell."]}, "run_times": {"relaxation_and_ground_state": ["The learned potential PET-OMat, first guess at the structure, which DFT may not use (10 atoms): 9 s on 4 vCPUs (Intel Xeon).", "r²SCAN+U single point, 7 runs: from 4 s (10 atoms, 4×4×4 k-mesh, light settings) to 22 s (20 atoms, 32 k-points, spin-polarised, light settings) on 4 vCPUs (Intel Xeon), summing to 86 s.", "r²SCAN+U single point, 5 runs (spin-polarised): from 8 s (20 atoms, 32 k-points, light settings) to 34 s (20 atoms, 200 k-points) on 16 vCPUs (Intel Xeon), summing to 88 s.", "r²SCAN+U search for the lowest filling of the orbitals, 2 runs (10 atoms, 25 k-points, spin-polarised, light settings): 9 to 14 s each on 4 vCPUs (Intel Xeon).", "r²SCAN+U relaxation (10 atoms, 81 k-points, spin-polarised, 7 steps): 34 s on 16 vCPUs (Intel Xeon).", "r²SCAN+U single point with band energies, 2 runs (10 atoms, 400 k-points, spin-polarised): 14 s (bands at 33 k-points) and 31 s (bands at 90 k-points) on 16 vCPUs (Intel Xeon).", "r²SCAN+U single point with band energies (10 atoms, 4×4×4 k-mesh, bands at 12 k-points, spin-polarised): 22 s on 4 vCPUs (Intel Xeon).", "r²SCAN+U+SOC single point with band energies, 2 runs (10 atoms, 4×4×4 k-mesh): 15 s (bands at 12 k-points) and 61 s (with a search for the band edges over many further k-points) on 16 vCPUs.", "Together these used 74 vCPU-minutes."]}}